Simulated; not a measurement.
{"formula": "YBiFe2O6", "space_group": "R3", "property": "lattice thermal conductivity", "of": {"temperature_K": 600}, "method": {"name": "the phonons' Boltzmann equation with three-phonon, four-phonon and isotope scattering but none by spins, and wave-like tunnelling between branches, on forces from r²SCAN+U", "program": "The DFT code, phono3py 4.13 and FourPhonon 1.3, with our own scripts for the force constants", "known_error": "In our tests near 300 K, some in PBEsol, crystals that were too anharmonic for this method or had imaginary modes came out at 0.3 to 4 times the measured value."}, "notes": ["The crystal is taken as perfectly ordered, and any mixing of its elements on one kind of site, as in a solid solution, would usually lower the conductivity, and greatly if their masses differ widely.", "The forces are those of the ferrimagnetic state that was calculated, at 0 K. Heat that the spins carry is left out, and so is their scattering of phonons. That scattering would lower the lattice's part, above all where the spins are disordered. In our test at 300 K, MnF₂, MnO and MnTe, and NiO and Fe₂O₃ with a U, came out at 0.7 to 1.4 times their measured conductivities, but Cr₂O₃ at 3.4 times.", "An element's sites are numbered in the order in which the structure lists them.", "Wavevectors q are in the reciprocal axes of the conventional cell.", "The vibrations are calculated without spin–orbit coupling, which can shift them with such heavy atoms.", "The remaining notes are on the crystal's structure and ground state.", "In our tests on oxides, the gap in r²SCAN with a U missed measured ones by 0.5 eV on average, and was about as often too wide as too narrow.", "With spin–orbit coupling a gap in r²SCAN+U is usually too narrow, so it needn't be nearer the real one than the gap without.", "r²SCAN+U can choose the wrong magnetic order, or give one to a crystal that really has none."], "caution": "Some of these results are doubtful; see the notes after them.", "values": {"conductivity_W_per_m_K": null}, "structure": {"cell": {"a": 5.507, "c": 13.753}, "sites": [["Y", "3a", 0, 0, 0], ["Bi", "3a", 0, 0, 0.5004], ["Fe", "3a", 0, 0, 0.224], ["Fe", "3a", 0, 0, 0.7265], ["O", "9b", 0.076, 0.3515, 0.292], ["O", "9b", 0.0971, 0.7487, 0.7939]], "relaxed_in": "r²SCAN+U (U = 2.5 eV on Fe)", "starting_structure": "a calculated one from the Open Quantum Materials Database"}, "ground_state": {"method": "r²SCAN+U", "program": "dft", "energy_above_hull_meV_per_atom": 41, "magnetic_order": "ferrimagnetic"}, "notes_on_the_results": {"notes": ["The conductivity isn't settled, since at 600 K the calculated widths of its phonons are on average 8.4% of their frequencies, and we trust this perturbation theory only up to 8%. The fitted force constants give no imaginary phonon.", "The solution itself came to 2.19 W/(m K), as a mean over directions. That and the figures below may be far off, and count as no values. In our tests, crystals that were too anharmonic mostly came out at 0.4 to 0.9 times their measured conductivities, but CuI at 4 times. The force constants were fitted to the forces in 142 randomly displaced supercells, with Born charges found by perturbation theory with PBEsol+U, on the crystal as relaxed in that, with a U of 3.5 eV on Fe.", "By direction, the solution came to 2.28 W/(m K) in the plane of a and b, and 2.00 along c.", "The heat capacity is 3.25 MJ/(m³ K). In displacements as large as classical thermal motion's, the cubic forces are 22% of the harmonic ones. The strongest bonds set that figure, which says little of a loosely held atom. Over all the modes, most of which carry little heat, the phonons' widths are on average 8.4% of their frequencies. Four-phonon collisions make 13% of the scattering of those that carry the heat.", "Half of the heat is carried by phonons below 48 cm⁻¹, and nine tenths below 211, in a spectrum that reaches 657. Half is carried by free paths of over 23 nm, in modes that hold 0.26% of the heat capacity. Half is carried by phonons that are faster than 2.7 km/s, and half by those that live longer than 6.4 ps. These medians follow whichever modes still carry the heat, so more scattering can raise them.", "By frequency, in steps of 50 cm⁻¹ from zero, the shares of the heat are 58, 26, 4, 1, 3 and 3%, with 5% above 300. By branch, counted from the lowest at each wavevector, the first 6 carry 23, 34, 28, 2, 0 and 2%, and the other 24 together 12%.", "These are the 8 modes with the largest shares of the heat on this mesh of 729 wavevectors, each with its number of equivalent wavevectors, its frequency, speed and lifetime, and their joint share: branch 3 at q = (1/9, 0, 0), ×6, 49 cm⁻¹, 5.8 km/s, 7.7 ps, 8.9%; branch 2 at q = (1/9, 0, 0), ×6, 24 cm⁻¹, 3.0 km/s, 25 ps, 7.7%; branch 1 at q = (1/9, 0, 0), ×6, 23 cm⁻¹, 2.9 km/s, 23 ps, 6.6%; branch 3 at q = (0, 0, 1/3), ×2, 42 cm⁻¹, 4.9 km/s, 17 ps, 5.6%; branch 2 at q = (0, 1/9, 1/3), ×6, 35 cm⁻¹, 2.9 km/s, 18 ps, 4.8%; branch 2 at q = (1/9, 0, 1/3), ×6, 34 cm⁻¹, 2.8 km/s, 15 ps, 3.7%; branch 1 at q = (0, 1/9, 1/3), ×6, 34 cm⁻¹, 2.7 km/s, 16 ps, 3.7%; branch 3 at q = (1/9, 0, 1/3), ×6, 62 cm⁻¹, 4.8 km/s, 5.1 ps, 3.6%. The modes nearest Γ also stand for the longer waves that the mesh misses, so their shares, and those of the lowest frequencies, depend on the mesh.", "It would be 10% higher without four-phonon scattering, the same with one isotope of each element, and the same by relaxation times. Tunnelling between modes gives 35% of it, or 0.76 W/(m K), which is left out of the shares of the heat above. Our own correction for the longest sound waves, which phono3py's mesh samples poorly, gives 14% of the conductivity. In grains of 100 nm, whose walls scatter every phonon, it is 1.83 W/(m K), or 84% as much. That includes 0.76 W/(m K) of tunnelling, which was calculated again with the walls' scattering added to the modes' widths. Of the heat in those grains, tunnelling aside, half is carried below 53 cm⁻¹ and nine tenths below 247, and the lowest three branches carry 79%. With tunnelling, the conductivity within such a grain is 1.93 W/(m K) along a, 1.93 along b and 1.62 along c. Tunnelling isn't calculated again for the mean values without four-phonon scattering and with one isotope of each element, but is held at 0.76 W/(m K).", "By the fitted force constants, the lowest optical mode at Γ is 119 cm⁻¹, moving the atoms mostly perpendicular to c, with 54% of its kinetic energy on Bi, 17% on O, 17% on Y and 13% on Fe (11% on Fe2); and the lowest mode of the waves that double the cell, at q = (0, 1/2, 1), is 63 cm⁻¹, with 68% of its kinetic energy on Bi, 12% on Y, 10% on Fe and 10% on O. A mode can be low because its atoms are heavy, so these shares needn't show which atom is held most loosely.", "At 600 K its phonons are strongly damped. Heat then also shifts their frequencies, which is left out, and can change the value by a third or more.", "A separate calculation of its harmonic spectrum, by frozen waves, found no imaginary mode at its own wavevectors.", "The remaining notes are on the crystal's structure and ground state.", "Its opposed Fe moments are equal, as in an antiferromagnet, and it counts as ferrimagnetic only because no symmetry relates their sites."]}, "run_times": {"this_property": ["Drawing of randomly displaced supercells: 2 s on 4 vCPUs (AMD EPYC).", "r²SCAN+U single point, 110 runs (spin-polarised): from 8 s (50 atoms, 6 k-points) to 35 s (40 atoms, 12 k-points) on 16 vCPUs, summing to 26 min.", "r²SCAN+U single point, 36 runs (30 atoms, spin-polarised): from 17 s (9 k-points) to 36 s (12 k-points) on 4 vCPUs, summing to 16 min.", "PBEsol+U single point, 2 runs (10 atoms, spin-polarised): 7 s (4×4×4 k-mesh) and 19 s (7×7×7 k-mesh) on 4 vCPUs (Intel Xeon).", "PBEsol+U relaxation (10 atoms, 4×4×4 k-mesh, spin-polarised, 7 steps): 19 s on 4 vCPUs (Intel Xeon).", "PBEsol+U single point with band energies (10 atoms, 7×7×7 k-mesh, bands at 91 k-points, spin-polarised): 33 s on 16 vCPUs (Intel Xeon).", "PBEsol+U single point with band energies (10 atoms, 7×7×7 k-mesh, bands at 60 k-points, spin-polarised): 26 s on 4 vCPUs (Intel Xeon).", "PBEsol+U DFPT permittivity and Born charges with their ground state (10 atoms, 5×5×5 k-mesh, further k-points of its own for the field's response, spin-polarised): 18 s on 16 vCPUs (AMD EPYC).", "phono3py and FourPhonon, phonon Boltzmann transport with three-phonon scattering and randomly sampled four-phonon processes, after a fit of force constants to given forces (10 atoms, 729 three-phonon q-points): 2.9 min on 16 vCPUs (Intel Xeon).", "Together these used 9.1 vCPU-hours."]}}